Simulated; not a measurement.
{"formula": "Hf5NbFe4", "space_group": "P4/mmm", "property": "magnetic moments under pressure", "method": {"name": "r²SCAN, from cells of slightly less and more volume with the shape and atoms relaxed, at 0 K", "program": "dft", "known_error": "In our tests of r²SCAN on three strongly magnetic metals, the net moment's fall with pressure was within 12% of the measured one in two of them, but three times too small in YFe₂, and in 29 crystals whose d ln m/d ln V was 1 or more, another meta-GGA found no magnetic order in half, and typically differed by a factor of two in the rest."}, "notes": ["The values leave out spin–orbit coupling.", "The remaining notes are on the crystal's structure and ground state.", "r²SCAN puts the magnetic metals Cr, Fe and Co too low in energy beside many of their compounds, so one that has been made can seem unstable, most of all where that element is among its competing phases.", "r²SCAN can give a metal moments that are too large, or that the real one lacks, and can choose the wrong order."], "values": {"log_moment_slope_with_log_volume": 4.09, "hydrostatic_bulk_modulus_GPa": 143}, "structure": {"cell": {"a": 3.157, "c": 16.457}, "sites": [["Hf", "1a", 0, 0, 0], ["Hf", "2g", 0, 0, 0.1886], ["Hf", "2g", 0, 0, 0.3766], ["Nb", "1d", 0.5, 0.5, 0.5], ["Fe", "2h", 0.5, 0.5, 0.0947], ["Fe", "2h", 0.5, 0.5, 0.2848]], "relaxed_in": "r²SCAN", "starting_structure": "a calculated one from the Alexandria database"}, "ground_state": {"method": "r²SCAN", "program": "dft", "energy_above_hull_meV_per_atom": 77, "magnetic_order": "antiferromagnetic"}, "notes_on_the_results": {"notes": ["With 2% less and more volume (steps of 0.02 in ln V), and the shape and atoms relaxed, in the same magnetic order, the pressure changes by +2.99 and −2.74 GPa, which is a bulk modulus of 143 GPa. Each 1% of volume changes a by 0.33% and c by 0.33%.", "The integral of the spin density's size, which is 0.61 μB per atom, changes by −8.22% when squeezed and by +8.12% when stretched, so d ln m/d ln V is 4.09."]}, "run_times": {"this_property": ["r²SCAN relaxation in a fixed cell, 5 runs (20 atoms, 256 k-points, spin-polarised): from 1.7 min (1 step) to 4.5 min (3 steps) on 16 vCPUs (Intel Xeon), summing to 18 min."]}}